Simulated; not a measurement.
{"formula": "TiRh6Al5", "space_group": "Cmmm", "property": "relaxed structure and formation energy", "method": {"name": "r²SCAN", "program": "dft", "known_error": "On alloys and other crystals with few anions or none in our tests, it missed measured formation enthalpies by 0.05 eV per atom and volumes by 1.5% on average. Its competing phases and elements may have used any of our builds. Put on one zero, their energies agreed within 0.13 meV per atom in nine of ten, but about one magnetic run in fifty ended in another state."}, "notes": ["A learned potential took the relaxation's first steps, and DFT finished it. No distortion of lower symmetry was looked for, except any that an order of spins or orbitals brings, so the crystal may be unstable against one.", "The hull is built from a list of measured and predicted phases of these elements, in the same method. Most of those were relaxed by a learned potential and then loosely by DFT, which in a few left the potential's cell as it was.", "In our tests the cohesive energies of 22 transition metals missed by 0.4 eV per atom on average, and a compound carries its elements' errors in proportion.", "The states at the Fermi level are averaged over about 0.1 eV.", "A label such as Rh1 counts that element's sites, in the structure's order.", "The formation energy is relative to ω-Ti (lower in r²SCAN than its usual form), fcc Rh and fcc Al.", "Our list of phases has no other structure of this formula, so none was compared."], "structure": {"cell": {"a": 4.227, "b": 12.672, "c": 6.041}, "sites": [["Ti", "2a", 0, 0, 0], ["Rh", "4l", 0, 0.5, 0.252], ["Rh", "8n", 0, 0.1671, 0.2521], ["Al", "2d", 0, 0, 0.5], ["Al", "4i", 0, 0.3322, 0], ["Al", "4j", 0, 0.3341, 0.5]], "relaxed_in": "r²SCAN", "before_relaxation": {"source": "a calculated one from the Alexandria database", "space_group": "Cmmm", "cell": {"a": 4.245, "b": 12.712, "c": 6.139}, "sites": [["Ti", "2a", 0, 0, 0], ["Rh", "4l", 0, 0.5, 0.2531], ["Rh", "8n", 0, 0.1673, 0.2518], ["Al", "2d", 0, 0, 0.5], ["Al", "4i", 0, 0.333, 0], ["Al", "4j", 0, 0.3342, 0.5]]}}, "values": {"formation_energy_eV_per_atom": -1.127, "energy_above_hull_meV_per_atom": 10, "cohesive_energy_eV_per_atom": 5.73, "band_gap_eV": 0.0, "states_at_fermi_level_per_eV_per_atom": 0.4, "unenhanced_sommerfeld_coefficient_mJ_per_K2_per_mol_of_atoms": 0.94, "density_g_per_cm3": 8.21, "volume_Å3_per_atom": 13.48, "magnetic_order": "none", "dimensions_of_bonding": 3, "is_polar": false, "nearest_neighbours_Å": {"Rh–Al": 2.58, "Ti–Rh": 2.6}, "neighbours": {"Ti": "8 Rh (4 at 2.60 and 4 at 2.61 Å) and 6 Al (4 at 3.00 and 2 at 3.02 Å)", "Rh1": "6 Al (2 at 2.58, 2 at 2.59 and 2 at 2.62 Å), 2 Ti at 2.60 Å and 6 Rh (4 at 2.99, 1 at 3.00 and 1 at 3.04 Å)", "Rh2": "7 Al (5 at 2.59 and 2 at 2.60 Å), 1 Ti at 2.61 Å and 6 Rh at 2.98 to 3.05 Å", "Al1": "8 Rh at 2.59 Å, 4 Al at 2.98 Å and 2 Ti at 3.02 Å", "Al2": "8 Rh (2 at 2.59, 4 at 2.60 and 2 at 2.62 Å), 4 Al (2 at 2.97 and 2 at 3.02 Å) and 2 Ti at 3.00 Å", "Al3": "8 Rh (2 at 2.58 and 6 at 2.59 Å) and 6 Al (2 at 2.98, 2 at 3.00 and 2 at 3.02 Å)"}, "lowest_mixture_of_other_formulas": [{"formula": "RhAl", "space_group": "Pm-3m", "share_of_atoms": 0.667, "formation_energy_eV_per_atom": -1.167, "structure_is_from": "the Materials Project"}, {"formula": "Rh2TiAl", "space_group": "I4/mmm", "share_of_atoms": 0.333, "formation_energy_eV_per_atom": -1.077, "structure_is_from": "OQMD"}], "energy_above_that_mixture_meV_per_atom": 10}, "notes_on_the_results": {"notes": ["The relaxed crystal is itself among the listed phases, one from Alexandria.", "No lower state came from starting with parallel spins."]}, "run_times": {"relaxation_and_ground_state": ["The learned potential PET-MAD, first guess at the structure, which DFT may not use (12 atoms): 17 s on 4 vCPUs (AMD EPYC).", "r²SCAN single point, 5 runs (12 atoms): from 9 s (192 k-points, light settings) to 23 s (540 k-points) on 4 vCPUs (AMD EPYC), summing to 77 s.", "r²SCAN relaxation (12 atoms, 216 k-points, 5 steps): 9 s on 16 vCPUs (AMD EPYC).", "r²SCAN single point with band energies (12 atoms, 270 k-points, bands at 220 k-points): 8 s on 16 vCPUs (AMD EPYC).", "Together these used 11 vCPU-minutes."]}}